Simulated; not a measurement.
{"formula": "Na8P2S", "space_group": "C2/m", "property": "band gap", "method": {"name": "HSE06, without phonons or spin–orbit coupling, but for the values that name the coupling", "program": "dft", "known_error": "In our tests on 150 semiconductors to which it gave 1 to 4 eV, HSE06 missed the measured gap by 0.3 eV on average, and was up to about 1 eV too narrow in ionic ones."}, "notes": ["Coordinates of k are in the reciprocal axes of the conventional cell."], "structure": {"cell": {"a": 16.834, "b": 4.789, "c": 6.702, "beta": 112.78}, "sites": [["Na", "4i", 0.1005, 0, 0.4333], ["Na", "4i", 0.1659, 0, 0.9469], ["Na", "4i", 0.2849, 0, 0.6936], ["Na", "4i", 0.4834, 0, 0.2283], ["P", "4i", 0.333, 0, 0.3278], ["S", "2a", 0, 0, 0]], "relaxed_in": "r²SCAN", "starting_structure": "a calculated one from the Alexandria database"}, "values": {"band_gap_eV": 1.11, "gap_type": "indirect", "valence_top_at": "zone-boundary point k = (1, 0, 0)", "conduction_bottom_at": "Γ", "least_direct_gap_eV": 1.16, "least_direct_gap_at": "Γ", "band_gap_with_spin_orbit_eV": 1.11}, "ground_state": {"method": "r²SCAN", "program": "dft", "energy_above_hull_meV_per_atom": 33, "band_gap_eV": 0.94, "magnetic_order": "none"}, "notes_on_the_results": {"notes": ["Spin–orbit coupling doesn't change the gap in r²SCAN on this structure, and so is taken not to change HSE06's."]}, "run_times": {"this_property": ["HSE06 single point (11 atoms, 72 k-points): 25 s on 16 vCPUs (Intel Xeon).", "r²SCAN+SOC single point with band energies (11 atoms, 64 k-points, with a search for the band edges over many further k-points): 23 s on 16 vCPUs (Intel Xeon).", "Together these used 13 vCPU-minutes.", "Of these, the runs added for a study of the band edges with spin–orbit coupling (methods run: r²SCAN+SOC) used 6.1 vCPU-minutes.", "A calculation may also rest on runs that weren't added for it."]}}